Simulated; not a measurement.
{"formula": "EuPO4", "space_group": "P2_1/c", "property": "the elastic constants, and the bulk, shear and Young's moduli", "method": {"name": "small strains, starting from the crystal as relaxed in PBE+D3", "program": "our DFT code", "run_in": "PBE+D3", "as_run": ["Our DFT code strained the relaxed crystal, in PBE+D3."], "in_general": "The cell is strained slightly along each independent direction, its atoms are relaxed, and the elastic constants are read from the stresses, in the ground state's own method and magnetic order. The moduli are Hill's means for a dense polycrystal at 0 K. They say how a perfect crystal gives at first, and nothing of when it yields or breaks. Our DFT code, VASP or ABINIT gives the forces and stresses, and our own scripts fit the constants to them. Outside our DFT code they also relax the atoms, and they correct VASP's stress for its cutoff.", "caveats": ["The ground state's runs didn't search the filling of the open d or f shell, so a state of lower energy, perhaps with a gap, may have been missed."]}, "notes": ["Our DFT code strained the relaxed crystal, in PBE+D3."], "values": {"bulk_modulus_in_GPa": 103, "shear_modulus_in_GPa": 53, "Young's_modulus_in_GPa": 135}, "structure": {"cell": {"a": 6.394, "b": 6.941, "c": 8.086, "beta": 126.23}, "sites": [["Eu", "4e", 0.1825, 0.1587, 0.2819], ["P", "4e", 0.3093, 0.6632, 0.1961], ["O", "4e", 0.1176, 0.6639, 0.6161], ["O", "4e", 0.189, 0.5052, 0.2514], ["O", "4e", 0.3379, 0.6035, 0.0257], ["O", "4e", 0.409, 0.2126, 0.1231]], "relaxed_in": "PBE+D3", "starting_structure": "a measured one from the Crystallography Open Database"}, "notes_on_the_results": {"notes": ["Elastic constants in GPa (atoms relaxed under strains of about 2%, x along a and y in the plane of a and b): C₁₁ = 219, C₁₂ = 55.4, C₁₃ = 63.2, C₂₂ = 193, C₂₃ = 62.1, C₃₃ = 166, C₄₄ = 49.0, C₅₅ = 46.7, C₆₆ = 45.8, C₁₅ = 1.2, C₂₅ = −14.4, C₃₅ = −11.4, C₄₆ = −11.4.", "A polycrystal, by Hill's mean: bulk modulus 103 GPa, shear modulus 52.8 GPa, Young's modulus 135 GPa, Poisson's ratio 0.28."]}, "run_times": {"this_calculation": ["Our DFT code, PBE+D3 relaxation in a fixed cell for the elastic constants, 9 runs (24 atoms, 8×8×8 k-mesh, spin-polarised): from 4.8 min (5 steps) to 21 min (7 steps) on 16 vCPUs, summing to 95 min."]}}